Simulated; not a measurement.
{"formula": "Mo2Ni6Ir", "space_group": "Fmmm", "property": "orbital make-up of the electronic states", "method": {"name": "r²SCAN, with Löwdin's projections of the states", "program": "our DFT code", "known_error": "In our tests on 61 crystals, our DFT code and VASP agreed within 0.05 eV on a centre and 1 point on a share nine times in ten, but another choice of orbitals often changes a share by 10 to 60% of itself, and typically moves a centre by 0.1 eV, or by 0.3 for an early metal's d and 0.7 for a metal's p."}, "notes": ["Our DFT code projects the states on free atoms' orbitals, made orthogonal by Löwdin's method, and our own script averages over energy, so counts and shares are approximate.", "A shell's centre is the mean energy of the middle 80% of its filled states, over all its element's atoms, and its marks are the means around their 10% and 90% points. Its count includes its share of the bonds, so a formally empty shell has one too.", "Energies are from the Fermi level, and states are counted down to −12 eV, or −17 for Mo 4d. A shell may have gaps between its marks, so its centre is a mean and needn't be a level. Weight in a distant band can pull a mark far out, and the centre too.", "Densities of states are of both spins, and are converged to about 5%, except beside narrow peaks and in dips. Those at the Fermi level are averaged over about 0.1 eV, so beside a steep edge they take in its tail.", "The rest of the states lies in shells that aren't named, such as most elements' outer s, or in no orbital, as between the atoms. Most metals' empty p shells aren't projected on, so their neighbours' counts and shares take in part of that weight.", "These states are calculated without spin–orbit coupling, which would split Ir 5d."], "values": {"filled_shells": {"Mo 4d": {"electrons_per_atom": 5.3, "centre_eV": -3.4, "lower_mark_eV": -5.8, "upper_mark_eV": -0.7}, "Ni 3d": {"electrons_per_atom": 8.8, "centre_eV": -2.08, "lower_mark_eV": -4.0, "upper_mark_eV": -0.6}, "Ir 5d": {"electrons_per_atom": 7.9, "centre_eV": -4.1, "lower_mark_eV": -5.9, "upper_mark_eV": -1.1}}, "states_at_the_fermi_level_per_eV_per_atom": 0.96, "mean_states_per_eV_per_atom_in_ranges_from_the_fermi_level": {"−1.5 to 0 eV": 1.59, "−0.3 to 0 eV": 0.95, "0 to 0.3 eV": 1.05, "0 to 1.5 eV": 0.8}, "shares_at_the_fermi_level_percent": {"Ni 3d": 59, "Mo 4d": 24, "Ir 5d": 9, "the rest": 8}, "states_at_the_fermi_level_per_eV_per_atom_of_its_element": {"Mo 4d": 1.02, "Ni 3d": 0.85, "Ir 5d": 0.76}}, "structure": {"cell": {"a": 3.695, "b": 10.502, "c": 11.137}, "sites": [["Mo", "8i", 0, 0, 0.3363], ["Ni", "8h", 0, 0.3269, 0], ["Ni", "16m", 0, 0.1699, 0.1684], ["Ir", "4a", 0, 0, 0]], "relaxed_in": "r²SCAN", "starting_structure": "a calculated one from the Alexandria database"}, "ground_state": {"method": "r²SCAN", "program": "our DFT code", "energy_above_hull_meV_per_atom": 109, "magnetic_order": "none"}, "notes_on_the_results": {"notes": ["Within 1.5 eV of the Fermi level the density of states, per eV and atom and averaged over about 0.1 eV, is highest (2.26) at −1.10 eV. Within 1.5 eV of the Fermi level it is lowest (0.64) at +1.05 eV."]}, "run_times": {"this_property": ["Our DFT code, r²SCAN single point with density of states (9 atoms, 11×11×11 k-mesh, 20×20×20 k-mesh for the density of states): 2.3 min on 16 vCPUs (Intel Xeon)."]}}